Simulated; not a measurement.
{"formula": "C6H6BiCl4N3", "space_group": "P-1", "property": "spin–orbit splittings at the band edges", "method": {"name": "r²SCAN with spin–orbit coupling", "program": "dft", "known_error": "In our tests on 11 semiconductors with no atom heavier than tellurium, r²SCAN's split-off energies were typically 5% under the measured ones (in Carrier and Wei, arXiv:cond-mat/0403409), while its gaps are usually too narrow, and its spin splittings have had only one test against measurement (Sakano et al., arXiv:1205.3005)."}, "notes": ["The bands, and so the gap, were made self-consistent with spin–orbit coupling, with no atom moved.", "The crystal has an inversion, which with time reversal keeps every level twofold, so no band's spins are split.", "Coordinates of k are in the reciprocal axes of the conventional cell."], "caution": "The crystal's structure or ground state is in some doubt; see the notes after the results.", "structure": {"cell": {"a": 7.289, "b": 8.014, "c": 10.21, "alpha": 83.65, "beta": 79.38, "gamma": 84.69}, "sites": [["Bi", "2i", 0.2155, 0.0814, 0.0887], ["C", "2i", 0.1753, 0.3673, 0.639], ["C", "2i", 0.2025, 0.3987, 0.498], ["C", "2i", 0.2178, 0.4801, 0.7199], ["C", "2i", 0.2722, 0.5451, 0.4313], ["C", "2i", 0.2905, 0.6271, 0.6526], ["C", "2i", 0.3158, 0.6592, 0.5126], ["N", "2i", 0.3549, 0.7634, 0.6937], ["N", "2i", 0.3908, 0.8114, 0.4864], ["N", "2i", 0.415, 0.8733, 0.5945], ["H", "2i", 0.1182, 0.2504, 0.6848], ["H", "2i", 0.1651, 0.3048, 0.4405], ["H", "2i", 0.1966, 0.4568, 0.8279], ["H", "2i", 0.2914, 0.5697, 0.3233], ["H", "2i", 0.3598, 0.7886, 0.7886], ["H", "2i", 0.4323, 0.8778, 0.3957], ["Cl", "2i", 0.0545, 0.0298, 0.3315], ["Cl", "2i", 0.0936, 0.7702, 1.0002], ["Cl", "2i", 0.3267, 0.3624, 0.1187], ["Cl", "2i", 0.4707, 0.0934, 0.8289]], "relaxed_in": "r²SCAN+rVV10", "starting_structure": "a measured one from the Crystallography Open Database"}, "values": {"r²SCAN_gap_without_the_coupling_eV": 3.1, "r²SCAN_gap_with_the_coupling_eV": 3.07, "valence_top_at": "zone-boundary point k = (0, 0.5, 0.5)", "conduction_bottom_at": "zone-boundary point k = (0.5, 0, 0)", "valence_spin_splitting_meV": 0, "valence_spin_splitting_coefficient_α_eV_Å": 0, "conduction_spin_splitting_meV": 0, "conduction_spin_splitting_coefficient_α_eV_Å": 0}, "ground_state": {"method": "r²SCAN+rVV10", "program": "dft", "energy_above_hull_meV_per_atom": 212, "magnetic_order": "none"}, "notes_on_the_results": {"notes": ["Without the coupling, neither edge is a threefold level that lies clear of the other bands, so no split-off energy is given.", "The remaining notes are on the crystal's structure and ground state.", "Spin–orbit coupling narrows the gap in r²SCAN+rVV10 little, if at all. In our tests on such compounds of Pb, Bi or Po, that gap was typically 20 to 30% narrower than HSE06's, which may itself be too wide."]}, "run_times": {"this_property": ["r²SCAN single point, 2 runs (40 atoms): 6 s (18 k-points) and 11 s (72 k-points) on 16 vCPUs (AMD EPYC).", "r²SCAN single point with band energies, 3 runs (40 atoms, 18 k-points): from 6 s (bands at 15 k-points) to 15 s (bands at 81 k-points) on 16 vCPUs (AMD EPYC), summing to 33 s.", "r²SCAN+SOC single point with band energies (40 atoms, 18 k-points, with a search for the band edges over many further k-points): 16 s on 16 vCPUs (AMD EPYC).", "Together these used 18 vCPU-minutes."]}}